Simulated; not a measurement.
{"reaction": "Y(tfac)3 → Y(tfac)2 + tfac", "what": "Loss of tfac from tris(trifluoroacetylacetonato)yttrium as a radical, in the gas", "ligands": {"tfac": "trifluoroacetylacetonato"}, "about": "Each species is calculated as one uncharged molecule in vacuum, in its lowest form found, whatever its form in a real solid, liquid or vapour. Molecules are chosen to fill series, and some have never been made.", "series": ["Loss of tfac from M(tfac)3 as a radical, in the gas", "Loss of X from YX3 as a radical, in the gas"], "method": {"program": "The DFT code, in Gaussian basis sets, with all electrons and scalar relativity (X2C).", "structures": "Shapes, conformers and spins were searched with the learned potential OrbMol-v2. The lowest few of each spin were then relaxed in PBE0-D3(BJ), which also gave the harmonic vibrations. That used x2c-TZVPPall on C and H, and the energies' basis on other atoms.", "energies": "Single points on those structures, each with a search for lower electronic states, in x2c-TZVPPall (quadruple zeta from K on) with added diffuse functions, and with no counterpoise correction. Open shells are unrestricted, and so is a singlet where that lowers it. Each species has the spin that is lowest in ωB97M-V, which is the main method. ωB97M(2) is a double hybrid. Its second-order term can fail badly for a partly filled d shell, above all in the first row.", "thermal_terms": "An ideal gas at 1 bar, of rigid rotors with PBE0-D3(BJ)'s unscaled harmonic vibrations. The entropy of modes under about 100 cm⁻¹ is damped by Grimme's formula. Only one conformer counts, so entropies and free energies of floppy molecules are rough. All the methods share these terms, and the spin–orbit shift.", "charges_and_bond_orders": "Intrinsic charges and spin populations come from the DFT code's own form of intrinsic atomic orbitals, and bond orders are Wiberg–Mayer indices in similar orbitals.", "spin_orbit_coupling": "Its shift is that of self-consistent two-component PBE0, in a triple-zeta basis with spin–orbit core potentials on heavy atoms. A light degenerate radical has its first-order lowering instead, and a free F, Cl or Br atom has its hydride's shift plus that lowering (an atom's from the DFT code's built-in PBE atom)."}, "check_against_measurements": "This reaction counts as unchecked, as the check had too few cases like it. On 30 measured transition metals' bond enthalpies (nearly all to F, Cl or methyl, and none of them to Zr or Hf), ωB97M-V is off by a mean of 18 kJ/mol (4.8%), and passes the marks that were set beforehand.", "check_of_the_search": "Of 139 random reactions that were searched again, with 2.5 times the effort and other random starts, 0 of 263 species and 2 of 32 saddles came out over 4 kJ/mol lower. The largest fall in a barrier was 41 kJ/mol (13%). The reaction enthalpies moved by a mean of 0.1 kJ/mol (0.04%). That leaves out 1 whose repeat hadn't ended.", "doubts": ["Some of these results are doubtful; see the notes after them."], "products_less_reactants": {"enthalpy_at_298_K_kJ_per_mol": {"ωB97M-V": 514.3, "PBE0-D3(BJ)": 467.4, "r²SCAN-D4": 454.9, "ωB97M(2)": 518.1}, "agreement": "The 4 values agree on its sign. They span 63 kJ/mol, or 12% of ωB97M-V's.", "its_parts_kJ_per_mol": {"ωB97M-V electronic energy": 531.0, "spin–orbit shift": -0.1, "PBE0-D3(BJ) zero-point energy": -15.3, "heating to 298 K": -1.4}, "PBE0-D3(BJ)_entropy_at_298_K_J_per_mol_K": 200, "ωB97M-V_Gibbs_energy_at_1_bar_kJ_per_mol": {"298 K": 455, "500 K": 410, "700 K": 365}, "D3(BJ)_dispersion's_part_of_PBE0's_value_kJ_per_mol": 17.2}, "the_broken_bond_in_PBE0-D3(BJ)": {"ligand": "tfac", "binds": "by 2 of its 2 possible donor atoms", "distances_Å": {"Y–O": [2.247, 2.247]}, "sum_of_those_bonds'_orders": 0.85, "ligand's_intrinsic_charge_e": -0.49, "ligand's_Bader_charge_e": -0.79, "electronic_energy_to_part_the_unrelaxed_fragments_kJ_per_mol": 621, "their_relaxation_afterwards_kJ_per_mol": {"the rest": -88, "the ligand": -49}}, "ceilings_on_the_rate": {"method": "A rough ceiling, as no path was searched: the equilibrium constant, times the rate at which the two products would rejoin if every collision of hard spheres 5 Å across did so, and at most kT/h. A barrier to rejoining, a change of spin or the need to line up makes the real rate lower, perhaps by powers of ten. It's the forward rate alone, in the high-pressure limit, so a small molecule at a reactor's pressure can be far slower, and a surface far faster. The rates aren't checked against measurements, and an error of 10 kJ/mol changes one 8-fold at 300 °C. The methods share their entropies, whose error can be tenfold too, and isn't in the spread.", "200 °C": {"log10_of_the_rate_per_s": {"ωB97M-V": -36.4, "PBE0-D3(BJ)": -31.2, "r²SCAN-D4": -29.8, "ωB97M(2)": -36.8}, "spread_across_methods_in_powers_of_ten": 7.0, "in_ωB97M-V": {"set_by": "the products' parting", "ΔH_kJ_per_mol": 513, "log10_of_the_prefactor_of_exp(−ΔH/RT)_per_s": 20.3}}, "300 °C": {"log10_of_the_rate_per_s": {"ωB97M-V": -26.4, "PBE0-D3(BJ)": -22.1, "r²SCAN-D4": -20.9, "ωB97M(2)": -26.7}, "spread_across_methods_in_powers_of_ten": 5.8, "in_ωB97M-V": {"set_by": "the products' parting", "ΔH_kJ_per_mol": 512, "log10_of_the_prefactor_of_exp(−ΔH/RT)_per_s": 20.3}}, "400 °C": {"log10_of_the_rate_per_s": {"ωB97M-V": -19.3, "PBE0-D3(BJ)": -15.7, "r²SCAN-D4": -14.7, "ωB97M(2)": -19.6}, "spread_across_methods_in_powers_of_ten": 4.9, "in_ωB97M-V": {"set_by": "the products' parting", "ΔH_kJ_per_mol": 511, "log10_of_the_prefactor_of_exp(−ΔH/RT)_per_s": 20.4}}}, "species": [{"species": "Y(tfac)3", "name": "tris(trifluoroacetylacetonato)yttrium", "formula": "C15H12F9O6Y", "spin": "singlet", "starts_relaxed": {"by the learned potential": 32, "by DFT, until clearly higher": 2}, "in_PBE0-D3(BJ)": {"bonds_to_the_centre": [{"ligand": "tfac", "count": 3, "binds": "by 2 of its 2 possible donor atoms", "distances_Å": {"Y–O": [2.247, 2.247]}, "sum_of_those_bonds'_orders": 0.85, "ligand's_intrinsic_charge_e": -0.49}], "angles_degrees": {"O–Y–O": [75, 76, 91, 92, 93, 94, 101, 102, 160, 162, 163]}, "centre's_charge_e": {"intrinsic": 1.47, "Bader": 2.35}, "dipole_moment_D": 3.55, "highest_filled_level_eV": -7.38, "orbital_gap_eV": 5.09, "zero_point_energy_kJ_per_mol": 705.9, "entropy_at_298_K_J_per_mol_K": 877, "strongest_harmonic_infrared_bands_[cm⁻¹,km/mol]": [[1194, 681], [1248, 575], [1338, 1058], [1588, 804], [1679, 2181]], "atoms_Å": "Y 0.000 0.000 0.000; F 5.268 0.551 1.930; C 4.388 -0.205 1.268; F 4.882 -0.426 0.048; F 4.307 -1.379 1.897; C 2.998 0.440 1.167; O 2.164 -0.266 0.544; C 2.797 1.682 1.740; C 1.552 2.342 1.693; C 1.410 3.688 2.329; O 0.530 1.864 1.137; H 3.621 2.162 2.241; H 2.326 4.027 2.807; H 1.109 4.408 1.564; H 0.603 3.650 3.063; F -4.806 0.415 -0.774; C -4.506 0.570 0.516; F -5.498 0.036 1.232; F -4.480 1.880 0.776; C -3.137 -0.056 0.822; O -2.202 0.430 0.134; C -3.059 -1.047 1.782; C -1.840 -1.662 2.136; C -1.832 -2.737 3.175; O -0.733 -1.359 1.621; H -3.962 -1.360 2.280; H -2.813 -2.905 3.614; H -1.116 -2.473 3.955; H -1.476 -3.662 2.716; F -1.132 -3.771 -2.897; C -0.013 -3.162 -3.298; F 1.023 -3.869 -2.846; F 0.015 -3.205 -4.632; C 0.037 -1.732 -2.741; O 0.005 -1.684 -1.484; C 0.107 -0.673 -3.627; C 0.162 0.668 -3.200; C 0.233 1.761 -4.218; O 0.154 1.016 -1.990; H 0.123 -0.883 -4.685; H 0.257 1.385 -5.238; H 1.122 2.366 -4.028; H -0.632 2.416 -4.090"}}, {"species": "Y(tfac)2", "name": "bis(trifluoroacetylacetonato)yttrium", "formula": "C10H8F6O4Y", "spin": "doublet", "⟨S²⟩_in_ωB97M-V": 0.773, "starts_relaxed": {"by the learned potential": 32, "by DFT, until clearly higher": 3}, "in_PBE0-D3(BJ)": {"bonds_to_the_centre": [{"ligand": "tfac", "count": 1, "binds": "by 2 of its 2 possible donor atoms", "distances_Å": {"Y–O": [2.1, 2.105]}, "sum_of_those_bonds'_orders": 1.36, "ligand's_intrinsic_charge_e": -0.83}, {"ligand": "tfac", "count": 1, "binds": "by 2 of its 2 possible donor atoms", "distances_Å": {"Y–O": [2.169, 2.175]}, "sum_of_those_bonds'_orders": 1.07, "ligand's_intrinsic_charge_e": -0.63}], "angles_degrees": {"O–Y–O": [82, 85, 122, 123, 124, 126]}, "centre's_charge_e": {"intrinsic": 1.46, "Bader": 2.22}, "centre's_intrinsic_spin_population": 0.21, "dipole_moment_D": 4.84, "highest_filled_level_eV": -4.24, "orbital_gap_eV": 1.29, "zero_point_energy_kJ_per_mol": 464.0, "entropy_at_298_K_J_per_mol_K": 660, "strongest_harmonic_infrared_bands_[cm⁻¹,km/mol]": [[104, 1006], [903, 2110], [1181, 1448], [1248, 1454], [1258, 2911]], "atoms_Å": "Y 0.000 0.000 0.000; F -5.274 -0.477 1.315; C -4.321 -0.784 0.429; F -4.290 -2.122 0.323; F -4.718 -0.314 -0.764; C -2.968 -0.235 0.807; O -2.034 -0.536 -0.056; C -2.809 0.508 1.968; C -1.621 1.078 2.432; C -1.583 1.855 3.702; O -0.480 0.973 1.798; H -3.691 0.660 2.572; H -2.559 1.907 4.179; H -0.871 1.401 4.397; H -1.227 2.871 3.507; F 3.003 -3.652 -1.060; C 3.630 -2.484 -0.887; F 4.648 -2.439 -1.750; F 4.144 -2.482 0.347; C 2.653 -1.325 -1.057; O 1.674 -1.369 -0.235; C 2.894 -0.372 -2.032; C 2.079 0.744 -2.288; C 2.444 1.702 -3.371; O 1.009 1.007 -1.635; H 3.775 -0.496 -2.642; H 3.362 1.422 -3.883; H 2.557 2.703 -2.946; H 1.628 1.758 -4.095"}}, {"species": "tfac", "name": "the neutral radical of the trifluoroacetylacetonato ligand", "formula": "C5H4F3O2", "smiles": "CC(=O)C=C([O])C(F)(F)F", "spin": "doublet", "⟨S²⟩_in_ωB97M-V": 0.773}], "notes_on_the_results": {"doubts": ["Without the double hybrid the functionals' values of the reaction energy still span 59 kJ/mol, and no CCSD(T) decides between them.", "The DFT code warned of Y(tfac)2 in r²SCAN-D4 (changed spin), so that method's value is less sure."]}, "run_times": ["search over shapes, conformers and spins, with the learned potential OrbMol-v2, 3 runs (14 to 43 atoms): 53 to 438 s each on 4 vCPUs (AMD EPYC).", "PBE0-D3(BJ) relaxations and vibrations, in the DFT code (43 atoms): 967 s on 32 vCPUs (Intel Xeon).", "single points in four functionals, with PBE0's charges and bond orders, in the DFT code (43 atoms): 342 s on 32 vCPUs (AMD EPYC).", "PBE0-D3(BJ) relaxations and vibrations, in the DFT code (29 atoms): 5,297 s on 16 vCPUs (AMD EPYC).", "single points in four functionals, with PBE0's charges and bond orders, in the DFT code (29 atoms): 469 s on 16 vCPUs (AMD EPYC).", "PBE0-D3(BJ) relaxations and vibrations, in the DFT code (14 atoms): 89 s on 8 vCPUs (AMD EPYC).", "single points in four functionals, with PBE0's charges and bond orders, in the DFT code (14 atoms): 87 s on 8 vCPUs (AMD EPYC).", "PBE0 single points without and with spin–orbit coupling, in the DFT code, 2 runs (29 to 43 atoms): 82 to 406 s each on 16 vCPUs (AMD EPYC).", "PBE0 single points without and with spin–orbit coupling, in the DFT code (14 atoms): 181 s on 4 vCPUs (AMD EPYC).", "PBE0-D3(BJ) single points of the two unrelaxed fragments, in the DFT code (29 atoms): 57 s on 16 vCPUs (AMD EPYC)."]}